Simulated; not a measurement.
{"material": "Fm-3m TaC(100) on Cmcm TiSi₂(010)", "family": "joints between two conductors", "design": {"substrate": "TiSi2 Cmcm", "film": "TaC", "fit": 1}, "method": "One abrupt interface between two stoichiometric slabs in vacuum, at 0 K, with the film strained to the substrate. Indices are on the axes of each space group's standard setting. Each crystal was relaxed beforehand in r²SCAN+rVV10 in VASP. The learned potential PET-MAD ranked its faces and endings, and with D3 chose the arrangement, and but for magnetic metals and some other magnets set the film's thinning and inner displacements and each slab's far face, which DFT holds as they are. r²SCAN+rVV10 in our DFT code (PAW, 480 eV, dipole correction) relaxed up to 6 Å on each side of the interface, and the same atoms of each slab alone, for up to three pairs of endings. The values are those of the pair with the highest work of separation less the cost of its two cuts, which is the potential's less what the bare slabs gain in DFT.", "check_against_measurements": {"summary": "The works were compared with published values for 30 pairs. The 6 pairs of solid elements, whose values rest on estimated surface energies, were 0.27 J/m² off (root mean square), but the 24 of a metal on a carbide, nitride or boride, mostly measured as liquid drops and then raised by 28% (the median by which the solid metals' calculated surface energies exceed their liquids' measured surface tensions), were 1.3 J/m² too high on average, and their differences hardly beat predicting none (1.15 against 1.26 J/m²). The work functions of 41 faces, nearly all of elements, were 0.31 eV off, and 0.11 eV too low on average. Works between other compounds, and the distance, are unchecked. About a fifth of the library was added after this comparison: most of its magnets, ordered alloys and semimetals, every crystal of over 24 atoms, and those with Pr, Nd or a noble gas.", "properties": {"work of separation": {"bar": "missed, with an error in a change of 1.18 J/m², against a bar of 0.45 and 1.44 for predicting no change", "least_change_taken_as_resolved": "1.45 J/m²"}, "contact potential": {"bar": "missed, with an error in a change of 0.41 eV, against a bar of 0.30 and 0.82 for predicting no change", "least_change_taken_as_resolved": "0.45 eV"}}}, "warnings": ["Nothing tests how far the two crystals would react in time, or whether this interface could be grown. Other faces, endings or oxygen contents can give very different values."], "substrate": {"formula": "TiSi2", "space_group": "Cmcm", "lattice_lengths_A": [3.522, 13.501, 3.563], "face": "(010)", "cells_in_the_ending": 1, "outer_planes_before_relaxing": "Ti, Si at 0.6 Å, Si at 2.2 Å, Ti at 2.8 Å", "on_the_relaxed_bare_face": "each element's outermost atom lies at a depth of 0.0 Å for Si and 0.1 Å for Ti", "bare_work_function_eV": 3.8}, "film": {"formula": "TaC", "space_group": "Fm-3m", "lattice_lengths_A": [4.455, 4.455, 4.455], "face": "(100)", "cells_in_the_ending": 1, "outer_planes_before_relaxing": "TaC, TaC at 2.2 Å", "on_the_relaxed_bare_face": "each element's outermost atom lies at a depth of 0.0 Å for C and 0.2 Å for Ta", "note": "The lattice lengths are the unstrained crystal's, and the bare levels the strained film's.", "bare_work_function_eV": 3.61}, "fit": "5 cells of TaC(100) on 4 of TiSi₂(010), with [031] along [100], in 50.2 Å² and 108 atoms; the film is strained by +1.2% and +0.0% in the plane and +0.1% along its normal", "values": {"work_of_separation_J_per_m2": 2.59, "shortest_distance_across_A": 1.94, "contact_potential_eV": -0.2}, "standard_errors": {}, "definitions": {"work_of_separation_J_per_m2": "The energy to part the interface into two relaxed slabs, with the film still strained.", "shortest_distance_across_A": "The shortest distance between an atom of the substrate and one of the film.", "contact_potential_eV": "The film's work function less the substrate's, on the bare faces that join."}, "search": ["the learned potential PET-MAD, with D3's dispersion, relaxed 30 placings of 3 pairs of endings, and has a work of separation of 2.95 J/m² for this one", "TiSi₂ ends, before relaxing and in one cell of its face, in Ti, Si at 0.6 Å, Si at 2.2 Å, Ti at 2.8 Å", "TaC ends, before relaxing and in one cell of its face, in TaC, TaC at 2.2 Å"], "other_endings": ["in the same DFT with TiSi₂ ending in Si, Ti at 0.6 Å, Si₂ at 2.6 Å, which ranks 0.45 J/m² behind: contact potential −0.61 eV and work of separation 1.97 J/m², with a bare work function of 4.22 eV for TiSi₂ and C–Si nearest across (its joined cell's furthest atom, of Si, moved 0.46 Å)", "in the same DFT with TiSi₂ ending in Si₂, Ti at 2.0 Å, Si at 2.6 Å, which ranks 0.75 J/m² behind: contact potential −1.70 eV and work of separation 1.78 J/m², with a bare work function of 5.30 eV for TiSi₂ and Ta–Si nearest across (its joined cell's furthest atom, of Ta, moved 0.61 Å)"], "bonding": "shortest distance across 1.94 Å (C–Si, the film's atom first); contacts within 1.17 times their covalent radii and 0.7 Å of both atoms' shortest: C–Si 2.0 per nm² at 1.94 Å, C–Ti 8.0 per nm² at 2.39–2.40 Å, Ta–Ti 8.0 per nm² at 2.77 Å, Ta–Si 2.0 per nm² at 2.80 Å", "structure": {"cell_A": [[7.045, 0.0, 0.0], [0.0, 7.127, 0.0], [0.0, 0.0, 38.4]], "symbols": "Si Si Ti Si Si Ti Si Si Ti Si Si Ti Si Si Ti Si Si Ti Si Si Ti Si Si Ti Si Si Ti Si Si Ti Si Si Ti Si Si Ti Si Si Ti Si Si Ti Si Si Ti Si Si Ti Ta C Ta C Ta C Ta C Ta C Ta C Ta C Ta C Ta C Ta C Ta C Ta C Ta C Ta C Ta C Ta C Ta C Ta C Ta C Ta C Ta C Ta C Ta C Ta C Ta C Ta C Ta C Ta C Ta C Ta C", "substrate_atoms": 48, "positions_from_the_learned_potential_A": [[7.04, 0.89, 6.78], [1.76, 2.68, 6.8], [1.76, 0.89, 8.81], [7.04, 2.67, 9.3], [3.52, 0.89, 10.92], [1.76, 2.67, 11.54], [1.76, 0.89, 13.5], [0.0, 2.67, 13.53], [0.04, 0.89, 15.5], [1.73, 2.85, 16.27], [1.76, 0.89, 17.61], [3.47, 2.53, 18.2], [7.04, 4.46, 6.78], [1.76, 6.24, 6.8], [1.76, 4.46, 8.81], [7.04, 6.24, 9.3], [3.52, 4.45, 10.92], [1.76, 6.24, 11.54], [1.76, 4.46, 13.49], [0.0, 6.24, 13.52], [7.02, 4.47, 15.45], [1.79, 6.06, 16.28], [1.76, 4.45, 18.71], [3.66, 6.17, 18.2], [3.52, 0.89, 6.78], [5.28, 2.68, 6.8], [5.28, 0.89, 8.81], [3.52, 2.67, 9.3], [7.04, 0.89, 10.92], [5.28, 2.67, 11.54], [5.28, 0.89, 13.5], [3.52, 2.67, 13.52], [3.48, 0.89, 15.5], [5.28, 2.67, 16.04], [5.28, 0.89, 17.59], [6.9, 2.74, 18.2], [3.52, 4.46, 6.78], [5.28, 6.24, 6.8], [5.28, 4.46, 8.81], [3.52, 6.24, 9.3], [7.04, 4.45, 10.92], [5.28, 6.24, 11.54], [5.28, 4.46, 13.47], [3.52, 6.24, 13.53], [3.55, 4.44, 15.45], [5.29, 6.24, 16.04], [5.28, 4.46, 17.61], [0.05, 6.38, 18.2], [5.98, 3.03, 31.4], [1.05, 2.31, 31.62], [6.68, 5.16, 29.27], [5.98, 3.03, 29.34], [5.98, 3.03, 27.1], [3.87, 3.74, 27.1], [6.67, 5.17, 24.89], [5.98, 3.02, 24.86], [5.98, 2.96, 22.6], [6.67, 5.15, 22.68], [6.66, 5.06, 20.55], [6.05, 3.0, 20.34], [0.35, 0.18, 31.4], [2.46, 6.59, 31.62], [1.05, 2.31, 29.27], [0.34, 0.18, 29.34], [0.34, 0.17, 27.1], [5.27, 0.89, 27.1], [1.04, 2.31, 24.9], [0.34, 0.18, 24.86], [0.28, 0.17, 22.6], [1.06, 2.3, 22.68], [1.14, 2.28, 20.56], [0.31, 0.1, 20.34], [3.16, 1.6, 31.4], [5.28, 0.89, 31.62], [3.87, 3.74, 29.27], [3.16, 1.6, 29.34], [3.16, 1.6, 27.1], [1.05, 2.31, 27.1], [3.87, 3.73, 24.9], [3.16, 1.6, 24.86], [3.22, 1.61, 22.6], [3.88, 3.76, 22.68], [3.89, 3.84, 20.55], [3.19, 1.67, 20.34], [4.57, 5.88, 31.4], [6.69, 5.16, 31.62], [5.27, 0.89, 29.27], [4.57, 5.88, 29.34], [4.57, 5.88, 27.1], [2.46, 6.59, 27.1], [5.28, 0.89, 24.9], [4.57, 5.88, 24.86], [4.57, 5.94, 22.59], [5.27, 0.89, 22.57], [5.28, 0.89, 20.26], [4.5, 5.91, 20.34], [1.76, 4.45, 31.4], [3.87, 3.74, 31.62], [2.46, 6.59, 29.27], [1.75, 4.45, 29.34], [1.75, 4.45, 27.1], [6.68, 5.16, 27.1], [2.46, 6.6, 24.89], [1.75, 4.45, 24.93], [1.75, 4.45, 22.76], [2.44, 6.6, 22.68], [2.36, 6.62, 20.56], [1.75, 4.45, 20.66]], "relaxed_positions_A": [[7.04, 0.89, 6.78], [1.76, 2.68, 6.8], [1.76, 0.89, 8.81], [7.04, 2.67, 9.3], [3.52, 0.89, 10.92], [1.76, 2.67, 11.54], [1.76, 0.89, 13.53], [0.0, 2.67, 13.54], [0.04, 0.89, 15.54], [1.74, 2.85, 16.33], [1.76, 0.89, 17.64], [3.47, 2.56, 18.25], [7.04, 4.46, 6.78], [1.76, 6.24, 6.8], [1.76, 4.46, 8.81], [7.04, 6.24, 9.3], [3.52, 4.45, 10.92], [1.76, 6.24, 11.54], [1.76, 4.45, 13.52], [0.0, 6.24, 13.54], [7.01, 4.46, 15.48], [1.78, 6.06, 16.33], [1.76, 4.45, 18.81], [3.64, 6.16, 18.26], [3.52, 0.89, 6.78], [5.28, 2.68, 6.8], [5.28, 0.89, 8.81], [3.52, 2.67, 9.3], [7.04, 0.89, 10.92], [5.28, 2.67, 11.54], [5.28, 0.89, 13.53], [3.52, 2.67, 13.54], [3.49, 0.89, 15.54], [5.27, 2.65, 16.1], [5.28, 0.89, 17.69], [6.93, 2.75, 18.26], [3.52, 4.46, 6.78], [5.28, 6.24, 6.8], [5.28, 4.46, 8.81], [3.52, 6.24, 9.3], [7.04, 4.45, 10.92], [5.28, 6.24, 11.54], [5.28, 4.45, 13.5], [3.52, 6.24, 13.54], [3.56, 4.45, 15.48], [5.3, 6.26, 16.1], [5.28, 4.45, 17.65], [0.05, 6.35, 18.25], [5.99, 3.03, 31.54], [1.06, 2.32, 31.76], [6.69, 5.17, 29.41], [5.98, 3.03, 29.48], [5.98, 3.03, 27.24], [3.87, 3.74, 27.24], [6.69, 5.17, 25.01], [5.98, 3.03, 25.01], [5.98, 2.98, 22.77], [6.68, 5.16, 22.81], [6.66, 5.09, 20.68], [6.05, 3.01, 20.47], [0.35, 0.18, 31.54], [2.46, 6.59, 31.76], [1.05, 2.32, 29.41], [0.35, 0.18, 29.48], [0.35, 0.18, 27.24], [5.28, 0.89, 27.24], [1.05, 2.31, 25.01], [0.34, 0.18, 25.01], [0.31, 0.18, 22.78], [1.06, 2.31, 22.82], [1.13, 2.29, 20.69], [0.33, 0.11, 20.46], [3.17, 1.61, 31.54], [5.28, 0.89, 31.76], [3.87, 3.74, 29.41], [3.16, 1.6, 29.48], [3.17, 1.6, 27.24], [1.05, 2.32, 27.24], [3.87, 3.74, 25.01], [3.17, 1.6, 25.01], [3.2, 1.6, 22.78], [3.88, 3.75, 22.81], [3.89, 3.82, 20.69], [3.18, 1.67, 20.46], [4.58, 5.88, 31.54], [6.69, 5.17, 31.76], [5.28, 0.89, 29.41], [4.57, 5.88, 29.48], [4.57, 5.88, 27.24], [2.46, 6.59, 27.24], [5.28, 0.89, 25.03], [4.57, 5.88, 25.01], [4.57, 5.93, 22.77], [5.28, 0.89, 22.74], [5.28, 0.89, 20.5], [4.51, 5.9, 20.47], [1.76, 4.46, 31.54], [3.87, 3.74, 31.76], [2.46, 6.59, 29.41], [1.76, 4.45, 29.48], [1.76, 4.45, 27.24], [6.69, 5.17, 27.24], [2.46, 6.6, 25.01], [1.76, 4.45, 25.05], [1.76, 4.45, 22.86], [2.45, 6.6, 22.82], [2.39, 6.62, 20.69], [1.76, 4.45, 20.75]], "largest_force_eV_per_A": 0.06}, "run_times": ["structure search with the learned potential PET-MAD and D3 (108 atoms): 171 s on 16 vCPUs (AMD EPYC).", "r²SCAN+rVV10 relaxation of a slab in our DFT code, 7 runs (48 to 108 atoms): 38 to 358 s each on 16 vCPUs (AMD EPYC, Intel Xeon).", "r²SCAN+rVV10 single point of a slab in our DFT code, 7 runs (48 to 108 atoms): 27 to 252 s each on 16 vCPUs (AMD EPYC)."]}